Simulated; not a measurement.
{"formula": "Ba6Sr3Ca2", "space_group": "C2/m", "property": "electric field gradients and quadrupole couplings", "method": {"name": "r²SCAN", "program": "dft", "known_error": "In our tests on 74 crystals, none a known magnet or with a U, 83 quadrupole couplings lay typically 10% from the measured ones, but small ones can be far off, and in four salts with nearly degenerate d orbitals Fe's Mössbauer splittings were mostly 1.6 to 3 times too large."}, "notes": ["The gradients are those of the magnetic state, whose order, uneven filling of the orbitals or slight distortion can give a site a gradient or an asymmetry that the structure's symmetry forbids."], "caution": "Some of these results are doubtful; see the notes after them.", "values": {"sites": null}, "structure": {"cell": {"a": 20.676, "b": 4.273, "c": 15.022, "beta": 91.17}, "sites": [["Ba", "4i", 0.0549, 0, 0.2683], ["Ba", "4i", 0.2772, 0, 0.6244], ["Ba", "4i", 0.3666, 0, 0.198], ["Sr", "2a", 0, 0, 0], ["Sr", "4i", 0.3168, 0, 0.9128], ["Ca", "4i", 0.0881, 0, 0.5473]], "relaxed_in": "r²SCAN", "starting_structure": "a calculated one from the Alexandria database"}, "ground_state": {"method": "r²SCAN", "program": "dft", "energy_above_hull_meV_per_atom": 60, "magnetic_order": "antiferromagnetic"}, "notes_on_the_results": {"notes": ["The gradients are for atoms at rest. Vzz is the tensor's principal value of largest size, in 10²¹ V/m², and η its asymmetry. C_Q is the size of eQVzz/h, for ¹³⁷Ba, which has spin 3/2 and Q = +236 mb (Stone, IAEA, INDC(NDS)-0833, 2021). A site's number counts its element's sites in the structure's order. None is given as a value, since a gradient at Ba didn't settle.", "The gradient at Ba1 didn't settle, since its Vzz of about −2.58 changes by 2.65 on a coarser mesh of k-points.", "The gradient at Ba2 didn't settle, since its Vzz of about −3.62 changes by 1.71 on a coarser mesh of k-points.", "The gradient at Ba3 didn't settle, since its Vzz of about −2.60 changes by 1.70 on a coarser mesh of k-points.", "Vzz at other sites: Sr1 +2.36, Sr2 +0.68, Ca −0.54. Vzz at Sr and Ca is unsure, since it changes much with the k-points.", "At another element's site that isn't called unsure, a coarser mesh of k-points may change the gradient by up to a quarter, or by 0.04 × 10²¹ V/m² where it is small.", "The remaining notes are on the crystal's structure and ground state.", "DFT often gives a metal weak moments that the real one lacks, so this one's may not be real.", "Against the structure on which the magnetic orders were first compared, the lowest one's relaxation shifts atoms by up to 0.11 Å."]}, "run_times": {"this_property": ["r²SCAN single point with electric field gradients, with its SCF unconverged (22 atoms, 144 k-points, spin-polarised): 9.4 min on 16 vCPUs (AMD EPYC).", "r²SCAN single point with electric field gradients (22 atoms, 144 k-points, spin-polarised): 19 min on 32 vCPUs (AMD EPYC).", "r²SCAN single point with electric field gradients (22 atoms, 72 k-points, spin-polarised): 5.5 min on 16 vCPUs (AMD EPYC).", "Together these used 14 vCPU-hours."]}}